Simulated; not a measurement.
{"formula": "HgMnGa4S8", "space_group": "P-4", "property": "magnetic ground state among collinear orders", "method": {"name": "r²SCAN", "program": "dft", "known_error": "On insulators without a U in our tests, it told rightly whether a magnet has a net moment or is an antiferromagnet in 124 of 135, missed measured ordered moments by 0.4 μB on average, and gave an order to 9 of 22 that really have none. Its competing phases and elements may have used any of our builds. Put on one zero, their energies agreed within 0.13 meV per atom in nine of ten, but about one magnetic run in fifty ended in another state."}, "notes": ["The moments are spins alone, and a site's is that within a sphere whose radius is about 0.4 of its atom's shortest bond.", "The values with spin–orbit coupling rest on a further run, with no atom moved and the spins started along c. All the others leave it out."], "caution": "Some of these results are doubtful; see the notes after them.", "values": {"magnetic_order": "antiferromagnetic", "kind_of_order_is_decided_in_this_method": true, "net_moment_μB_per_formula_unit": 0.0, "site_moments_μB": {"Mn": [4.24, -4.24]}, "with_spin_orbit": {"sizes_of_spin_moments_μB": {"Mn": 4.23}}, "without_it_on_the_same_k_points": {"sizes_of_spin_moments_μB": {"Mn": 4.24}}, "list_of_orders": [{"order": "the ground state's order (spins opposed in half of the Mn–Mn pairs at 5.53 Å and all at 10.26 Å)", "energy_meV_per_magnetic_atom": -5.0}, {"order": "spins opposed in half of the Mn–Mn pairs at 5.53 Å and none at 10.26 Å", "energy_meV_per_magnetic_atom": -4.9}, {"order": "spins opposed in all of the Mn–Mn pairs at 5.53 Å and all at 10.26 Å", "energy_meV_per_magnetic_atom": -1.6}, {"order": "spins opposed in all of the Mn–Mn pairs at 5.53 Å and none at 10.26 Å", "energy_meV_per_magnetic_atom": -1.5}, {"order": "parallel spins", "energy_meV_per_magnetic_atom": 0}]}, "structure": {"cell": {"a": 5.526, "c": 10.262}, "sites": [["Hg", "1a", 0, 0, 0], ["Mn", "1d", 0.5, 0.5, 0.5], ["Ga", "1b", 0, 0, 0.5], ["Ga", "1c", 0.5, 0.5, 0], ["Ga", "2g", 0, 0.5, 0.2524], ["S", "4h", 0.2357, 0.2414, 0.3709], ["S", "4h", 0.2699, 0.271, 0.8617]], "relaxed_in": "r²SCAN", "starting_structure": "a calculated one, made by putting other elements into a structure from the Materials Project or the Crystallography Open Database and relaxing it with the learned potential PET-OMat"}, "ground_state": {"method": "r²SCAN", "program": "dft", "energy_above_hull_meV_per_atom": 1}, "notes_on_the_results": {"notes": ["By their coarse meshes of k-points, the list's energies can be several meV off.", "Spins are opposed in half of the Mn–Mn pairs at 5.53 Å and in all at 7.82 Å. The spins form alternating (101) layers, 4.9 Å apart.", "This is the lowest state found from six collinear starts. The list's distances and energies, per Mn, are from rougher runs with fewer k-points, on the structure relaxed from parallel spins. With the full k-points, and relaxed only where that promised a gain, this state lies 4.9 meV per Mn below parallel spins. Relaxing this order promised next to no gain, so its structure is the one to which the parallel start relaxed. The list leaves out further states, from −0.1 up.", "Without a U, the gap in r²SCAN of a compound with moments on an open d shell can be several times too narrow."]}}